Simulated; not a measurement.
{"property": "binding energies and charge levels of a defect pair", "host": "bixbyite In₂O₃", "formula": "In2O3", "space_group": "Ia-3", "defect": "Ga on a site of In next to Ti on a site of In", "symbol": "Ga_In–Ti_In", "method": "The defects' values and the gaps are calculated by DFT, and not measured. The main ones are the hybrid HSE06's, with PBE0's and r²SCAN's beside them where those were obtained. The program is the DFT code, a plane-wave PAW code, at 420 eV, with one mean-value k-point in each supercell. In every functional the cell is held at r²SCAN's lattice, and the host's sites and the distances between them are r²SCAN's. At each charge r²SCAN relaxed many starts in the small cell (sites, bonds made or broken, spins and random moves), and the best of those in the main cell. HSE06 then relaxed the best few at the charges that might be stable, with further starts where a carrier might settle on one atom. PBE0, whose gap is wider, relaxed HSE06's lowest states again. Charged cells have Kumagai and Oba's correction (Phys. Rev. B 89, 195205), by our own code, with the static permittivity. Band edges are the perfect crystal's in the same functional, a hybrid's from a coarse mesh plus r²SCAN's change to a fine one, and they aren't shifted to the measured gap. As a check of the size, r²SCAN's lowest structures were relaxed again in the large cell. There is no spin–orbit coupling, dispersion term or vibrational energy. Each run's spin is collinear and fixed. Open shells with no net spin were tried only on dangling bonds in a covalent crystal, or where some moments had turned over by themselves. Holes on separate anions were mostly tried only with parallel spins, so their net spin is undecided.", "known_error": "Against 60 measured levels of pairs, most of them in Si and none a deep one in an oxide, this method's HSE06 missed by 0.09 eV on average and by at most 0.42, so close levels or spins may be in the wrong order, and 14 of the 60 came out metastable or at or beyond a band's edge. Against 18 measured binding energies HSE06 missed by 0.21 eV on average and by at most 0.74, nearly always binding too strongly. Other functionals' values weren't checked against measurements. Levels in wide-gap oxides and nitrides are probably less sure, since they move with the share of exact exchange. The large cell moved about 95% of r²SCAN's levels and bindings by 0.09 eV or less, though it tends to move a layered host's further. Searching 61 defects again, with three times the random moves, found a lower state in HSE06 for 5 of them, by 0.2 to 0.5 eV, and at 7 of 183 stable charges.", "definitions": "The two parts are nearest neighbours of their kinds of site, and an interstitial lies beside its partner or on an atom beside it. A binding energy is the separate parts' energy less the pair's, so it's positive where they attract. At a fixed charge the parts share it in the cheapest way that their counted states allow, which may leave a hole (h⁺) or an electron (e⁻) to the crystal. At a given Fermi level each has its own stable charge, and electrons come and go at that level. A neutral defect is the lowest of its neutral state and its charged ones with their carriers given to the crystal, at the band's edge or self-trapped. Each charge has the lowest sites, shape and spin that were found for it, so a level may join states on unlike sites. Levels are thermodynamic. Stable charges, structures and unlabelled values are HSE06's. A level at or just beyond an edge is of a localised state, and may lie inside the real gap, above all where HSE06's is too narrow. Another functional's values are for the same charges, from its own valence band, and may lie outside its own gap. They're left out where no such state was obtained in it, or its lowest isn't counted. A state isn't counted if a carrier has over 30% of its weight spread on the far half of the atoms, so shallow, hydrogen-like levels are missing, and such a donor or acceptor shows as charged across the gap. Nor is one in which the host breaks down at an extreme charge, by joining its anions with more holes than the parts bring or by further atoms leaving their sites, though most that have a milder charge's shape do count, as do most pairs with v_O at +2. Such states weren't searched in full. A state's energy is its cell's less the perfect cell's, with its electrons exchanged at the valence band's top and no reservoir for its atoms. Its nearest atoms are in Å from its middle. An atom's moment is the spin in its share of the cell, which can be a neighbour's dangling bond's. A small v is a vacancy.", "notes_with_values_in_HSE06_unless_they_name_another_method": ["Some of these results are doubtful; see the notes after them."], "band_gap_eV": {"HSE06": 2.6, "PBE0": 3.3, "r2SCAN": 1.66}, "binding_energies": {"at_fixed_charge": [{"reaction": "Ga_In(+1) + Ti_In(+1) → Ga_In–Ti_In(+2)", "binding_eV": {"HSE06": 0.14, "PBE0": 0.14}}, {"reaction": "Ga_In(0) + Ti_In(+1) → Ga_In–Ti_In(+1)", "binding_eV": {"HSE06": 0.0, "PBE0": 0.01, "r2SCAN": -0.01, "r2SCAN_in_the_large_cell": 0.0}}], "by_fermi_level_in_HSE06": [{"fermi_level": "the host's own trapped hole's", "reaction": "Ga_In(+1) + Ti_In(+1) → Ga_In–Ti_In(+2)", "binding_eV": {"HSE06": 0.14}}, {"fermi_level": "mid-gap", "reaction": "Ga_In(0) + Ti_In(+1) → Ga_In–Ti_In(+1)", "binding_eV": {"HSE06": 0.0}}, {"fermi_level": "the conduction band's bottom", "reaction": "Ga_In(0) + Ti_In(+1) → Ga_In–Ti_In(+1)", "binding_eV": {"HSE06": 0.0}}], "between_neutral_defects_in_HSE06": {"binding_eV": {"HSE06": 0.0}, "with_their_carriers_in_the_crystal": ["Ga_In–Ti_In(+1)", "Ti_In(+1)"]}}, "stable_charges_in_HSE06": [2, 1], "charge_transition_levels": [{"transition": "(+2/+1)", "above_valence_band_eV": {"HSE06": 0.37, "PBE0": 0.75, "r2SCAN": -0.26, "r2SCAN_in_the_large_cell": -0.28}, "below_conduction_band_in_HSE06_eV": 2.23}], "parts_alone": {"Ga_In": {"stable_charges_in_HSE06": [1, 0], "charge_transition_levels": [{"transition": "(+1/0)", "above_valence_band_eV": {"HSE06": 0.24, "PBE0": 0.62}, "below_conduction_band_in_HSE06_eV": 2.36}]}, "Ti_In": {"stable_charges_in_HSE06": [1], "charge_transition_levels": []}}, "states": [{"method": "HSE06", "charge": 2, "stable_for_fermi_levels_eV": [0.0, 0.37], "net_spin_μB": 1, "structure": "One Ga lies on a 6-fold site of In, with 5 O at 1.89 to 2.08 Å. One Ti lies on a 6-fold site of In, with 6 O at 1.92 to 2.08 Å. Those two atoms are 3.53 Å apart. Its largest moments, in μB, are 0.62 on O and 0.36 on O.", "energy_eV": {"HSE06": 4913.49}, "of_which_Kumagai_Oba_correction_eV": 0.345, "nearest_atoms": ["Ga 1.15 1.33 0.16", "Ti -1.15 -1.33 -0.16", "O 2.54 2.15 -0.82", "O -0.49 -0.59 1.48", "O -1.94 -2.22 1.37", "O 0.07 -2.73 -0.78", "O -2.35 0.09 -0.77", "O 2.35 0.27 1.30", "O 0.34 2.34 1.67", "O 0.31 -0.10 -0.99", "O -2.51 -2.48 -1.22", "O -0.11 2.58 -0.93"], "next_state_found": {"method": "HSE06", "higher_by_eV": {"HSE06": 0.13}, "net_spin_μB": 1, "structure": "One Ti lies on a 6-fold site of In, with 6 O at 1.89 to 2.18 Å. One Ga lies on a 6-fold site of In, with 5 O at 1.89 to 2.05 Å. Those two atoms are 3.66 Å apart. Its largest moments, in μB, are 0.71 on O and 0.25 on O."}}, {"method": "HSE06", "charge": 1, "stable_for_fermi_levels_eV": [0.37, 2.6], "net_spin_μB": 0, "structure": "One Ga lies on a 6-fold site of In, with 5 O at 1.96 to 2.06 Å. One Ti lies on a 6-fold site of In, with 6 O at 1.84 to 2.17 Å. Those two atoms are 4.07 Å apart.", "energy_eV": {"HSE06": 4913.862}, "of_which_Kumagai_Oba_correction_eV": 0.038, "nearest_atoms": ["Ga -0.13 -1.51 -1.36", "Ti 0.13 1.51 1.36", "O -0.92 0.19 0.62", "O 1.18 0.11 2.22", "O -0.87 -2.69 -2.73", "O 1.26 -2.26 -0.19", "O 1.28 -0.50 -2.29", "O 1.56 2.15 0.13", "O -1.26 2.20 2.60", "O -1.33 -0.09 -2.19", "O -1.36 -2.59 -0.11", "O -0.99 2.73 -0.01", "O 1.31 2.71 2.72"]}], "search": {"charges_tried": [-1, 0, 1, 2, 3], "r2SCAN_relaxations_in_the_small_cell": 204, "r2SCAN_relaxations_in_the_main_cell": 20, "HSE06_relaxations": 11}, "host_crystal": {"lattice": "relaxed in r²SCAN", "primitive_cell_Å": ["5.0785 5.0785 5.0785", "5.0785 -5.0785 -5.0785", "-5.0785 5.0785 -5.0785"], "atoms_Å": ["In 0.0000 0.0000 0.0000", "In 0.0000 5.0785 0.0000", "In 0.0000 0.0000 -5.0785", "In 5.0785 0.0000 0.0000", "In -2.1945 5.0785 -2.5393", "In 7.2731 0.0000 -2.5393", "In 2.1945 0.0000 -2.5393", "In 2.8840 5.0785 -2.5393", "In 2.5393 2.8840 0.0000", "In 2.5393 2.1945 -5.0785", "In 7.6178 2.1945 0.0000", "In -2.5393 2.8840 -5.0785", "In 0.0000 2.5393 -7.2731", "In 5.0785 2.5393 2.1945", "In 5.0785 2.5393 -2.8840", "In 0.0000 2.5393 -2.1945", "O 0.9685 1.4232 -3.7361", "O 4.1100 3.6553 -1.3424", "O -0.9685 3.6553 -3.7361", "O 6.0471 1.4232 -1.3424", "O 0.9685 8.7339 -1.3424", "O 4.1100 -3.6553 -3.7361", "O -0.9685 6.5017 -1.3424", "O 6.0471 -1.4232 -3.7361", "O 1.3424 6.0471 -3.6553", "O 3.7361 -0.9685 -1.4232", "O 1.3424 4.1100 -1.4232", "O 3.7361 0.9685 -3.6553", "O 3.7361 6.0471 3.6553", "O 1.3424 -0.9685 -8.7339", "O 3.7361 4.1100 1.4232", "O 1.3424 0.9685 -6.5017", "O 1.4232 6.4210 0.9685", "O 3.6553 -1.3424 -6.0471", "O 3.6553 6.4210 -0.9685", "O 1.4232 -1.3424 -4.1100", "O 3.6553 3.7361 -4.1100", "O 1.4232 1.3424 -0.9685", "O 1.4232 3.7361 -6.0471", "O 3.6553 1.3424 0.9685"], "static_permittivity_in_r2SCAN_xx_yy_zz": [10.5, 10.5, 10.5], "supercells": {"small": {"atoms": 80, "nearest_image_Å": 10.2}, "main": {"atoms": 160, "nearest_image_Å": 14.4, "matrix": [[-1, 1, 0], [-1, -1, -2], [-1, -2, -1]], "k_point": [-0.02, 0.52, -0.25]}, "large": {"atoms": 320, "nearest_image_Å": 17.6}}}, "notes_on_the_results": {"notes_with_values_in_HSE06_unless_they_name_another_method": ["Ga_In–Ti_In(+3) has a state in which atoms of the host have joined or left their sites to take the further holes, which isn't counted. It would lie under the less positive charges for a Fermi level below 0.50 eV.", "Ti_In(+3) has a state in which atoms of the host have joined or left their sites to take the further holes, which isn't counted. It would lie under the less positive charges for a Fermi level below 0.45 eV.", "In HSE06 the host traps a hole by itself, 0.11 eV from the band's edge, so a further one that a defect holds no more than 0.05 eV deeper isn't counted."]}, "run_times": ["search of many r²SCAN relaxations, four at a time, in the small cell, 8 runs (80 atoms): 511 to 1,973 s each on 16 vCPUs (AMD EPYC, Intel Xeon).", "r²SCAN relaxation, in the main cell, 21 runs: 64 to 378 s each on 8 vCPUs (AMD EPYC, Intel Xeon).", "HSE06 band edges, in the primitive cell (40 atoms): 15 s on 32 vCPUs (AMD EPYC).", "r²SCAN band edges, in the primitive cell, 2 runs (40 atoms): 7 to 12 s each on 32 vCPUs (AMD EPYC).", "HSE06 relaxation, in the main cell, 12 runs: 6 to 28 s each on one H100.", "r²SCAN relaxation, in the large cell: 54 s on 32 vCPUs (AMD EPYC).", "r²SCAN relaxation, in the large cell, 2 runs: 7 to 11 s each on one H100.", "PBE0 relaxation, in the main cell, 3 runs: 6 to 10 s each on one H100.", "PBE0 band edges, in the primitive cell (40 atoms): 12 s on 32 vCPUs (AMD EPYC)."]}